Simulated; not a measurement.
{"formula": "EuRuGa", "space_group": "P4/nmm", "property": "Mössbauer parameters", "of": {"nucleus": "151Eu"}, "method": {"name": "r²SCAN", "program": "dft", "known_error": "In our tests its isomer shifts missed 26 measured ones by 1.3 mm/s on average, of a range of 14."}, "notes": ["The parameters are for atoms at rest. Velocities are for the γ ray of 21.54 keV. The coupling is eQVzz, for the ground level's tabulated quadrupole moment Q of +903 mb (Stone, IAEA, INDC(NDS)-0833, 2021).", "The isomer shift is against EuF₃, from the density at the nucleus by a straight line that is fitted to the measured shifts of 26 sites. It spreads the shifts of Eu(II) about half as widely again as they are measured. For Eu(III) it has held only in oxides and a fluoride. Beside Cl and Br, r²SCAN left that ion partly divalent, and its shift 4 mm/s too low. We haven't compared this nucleus's calculated couplings with measured ones.", "Spin–orbit coupling is left out, which can move the gradients at and beside Eu. In our tests it moved some heavy elements' by next to nothing, and Bi's in Bi₂Se₃ by over half.", "The gradients are those of the magnetic state, whose order, uneven filling of the orbitals or slight distortion can give a site a gradient or an asymmetry that the structure's symmetry forbids.", "In a metal, Eu that is really trivalent or of intermediate valence can come out too nearly divalent, with a shift that is several mm/s too low.", "The remaining notes are on the crystal's structure and ground state.", "r²SCAN puts Eu's filled 4f levels too high, which narrows the gap of a compound of divalent Eu or closes it, and its volume can be 5% too small.", "r²SCAN can choose the wrong magnetic order in a metal."], "caution": "The crystal's structure or ground state is in some doubt; see the notes after the results.", "structure": {"origin_choice": 2, "cell": {"a": 4.506, "c": 6.523}, "sites": [["Eu", "2c", 0.25, 0.25, 0.3109], ["Ru", "2a", 0.75, 0.25, 0], ["Ga", "2c", 0.25, 0.25, 0.8323]], "relaxed_in": "r²SCAN", "starting_structure": "a guess, made by putting other elements into another crystal's structure, and relaxing or resizing it with learned potentials"}, "values": {"sites": {"Eu": {"isomer_shift_mm_per_s": -5.1, "quadrupole_coupling_mm_per_s": -0.68, "Vzz_1e21_V_per_m2": -0.54, "asymmetry": 0, "Vzz_axis": "along c (towards a neighbouring Ga)"}}}, "ground_state": {"method": "r²SCAN", "program": "dft", "energy_above_hull_meV_per_atom": 0, "magnetic_order": "ferromagnetic", "kind_of_order_is_decided_in_this_method": false}, "notes_on_the_results": {"notes": ["No hyperfine field is given, since in our tests at Eu and Gd its contact part was 3 to 8 times the whole measured field.", "The remaining notes are on the crystal's structure and ground state.", "The magnetic order is undecided, since the lowest states are too close to rank with confidence."]}, "run_times": {"this_property": ["r²SCAN single point with electric field gradients, 2 runs (6 atoms, spin-polarised): 56 s (1,372 k-points) and 70 s (2,916 k-points) on 16 vCPUs (Intel Xeon)."]}}